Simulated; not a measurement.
{"formula": "La2Fe3", "space_group": "P-3m1", "property": "plasma frequency and Fermi velocity", "method": {"name": "r²SCAN+rVV10", "program": "The DFT code and BoltzTraP2 26.3.1", "known_error": "In our tests on 28 metals, its plasma frequencies missed the measured ones by 13% in the median and were mostly too high, most of all in the magnets Fe and FeSn, at 1.7 and 2.6 times the measured."}, "notes": ["BoltzTraP2 interpolated the bands from 788 irreducible k-points. The sums over the Fermi surface are at 300 K, without spin–orbit coupling. The plasma frequency is Drude's, unscreened. All electrons are taken to have one mean free path λ, which isn't calculated. Correlations that make electrons heavier are left out.", "These are the figures of the magnetic order that is given, and can change much with that order.", "The remaining notes are on the crystal's structure and ground state.", "r²SCAN puts the magnetic metals Cr, Fe and Co too low in energy beside many of their compounds, so one that has been made can seem unstable, most of all where that element is among its competing phases.", "r²SCAN+rVV10 can give a metal moments that are too large, or that the real one lacks, and can choose the wrong order."], "caution": "The crystal's structure or ground state is in some doubt; see the notes after the results.", "structure": {"cell": {"a": 4.118, "c": 7.768}, "sites": [["La", "2d", "1/3", "2/3", 0.3106], ["Fe", "1a", 0, 0, 0], ["Fe", "2d", "1/3", "2/3", 0.9362]], "relaxed_in": "r²SCAN+rVV10", "starting_structure": "a calculated one from the Alexandria database"}, "values": {"plasma_frequency_eV": 2.27, "rms_fermi_velocity_1e5_m_per_s": 2.15, "resistivity_times_mean_free_path_1e-16_ohm_m2": 23.6, "lowest_plasma_frequency_eV": 1.28, "highest_plasma_frequency_eV": 2.62, "resistivity_times_mean_free_path_along_best_axis_1e-16_ohm_m2": 18.0, "resistivity_times_mean_free_path_along_worst_axis_1e-16_ohm_m2": 61.2}, "ground_state": {"method": "r²SCAN+rVV10", "program": "dft", "energy_above_hull_meV_per_atom": 162, "magnetic_order": "antiferromagnetic"}, "notes_on_the_results": {"notes": ["The plasma frequency is 2.62 eV in the ab plane and 1.28 along c, with a root mean square of 2.27. On their own k-mesh, these sums have 0.97 states per eV and atom at the Fermi level.", "The resistivity times λ is 18.0 × 10⁻¹⁶ Ω m² in the ab plane and 61.2 along c, with a harmonic mean of 23.6.", "The remaining notes are on the crystal's structure and ground state.", "The crystal's strongest bonds, judged by their lengths, formed layers before its relaxation, and now form a three-dimensional network."]}, "run_times": {"this_property": ["r²SCAN+rVV10 single point with band energies, 8 runs (10 atoms, 441 k-points, spin-polarised): from 16 s (bands at 42 k-points) to 64 s (bands at 320 k-points) on 16 vCPUs (AMD EPYC), summing to 5.5 min.", "BoltzTraP2, band interpolation and Boltzmann transport, 4 runs (10 atoms, 12 bands): from 5 s (42 irreducible k-points) to 11 s (788 irreducible k-points) on 4 vCPUs (AMD EPYC), summing to 26 s.", "Together these used 91 vCPU-minutes."]}}